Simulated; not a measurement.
{"formula": "C4H8ClLiO2", "space_group": "P2_12_12_1", "property": "Raman spectrum", "method": {"name": "harmonic modes at Γ, from force constants by displacements in r²SCAN+rVV10, and Born charges and Raman tensors by perturbation theory in r²SCAN, with Placzek's formula for a powder's areas at 532 nm and 300 K, off resonance", "program": "The DFT code, with our own scripts for the modes, their symmetries and their areas", "known_error": "In our tests on 40 insulators, half of 110 measured Raman lines were met within 1.4%, and nine in ten within 7%; the line of largest area was the one that is measured strongest in 8 of 10 crystals (whose spectra we took from memory), and no efficiency was set against a measured one."}, "notes": ["Strongest means of largest area. Widths aren't calculated, and a narrow line may stand taller.", "Only a few kinds of bond are examined in naming a mode's motion, so it may also stretch others.", "Polar modes are given at their transverse frequencies, with only the Raman area that is scattered within about 15 cm⁻¹ of those. Their longitudinal and oblique waves scatter at other frequencies, and are left out of the lines, the total and the shares.", "Stability away from Γ wasn't calculated.", "The remaining notes are on the crystal's structure and ground state.", "The gap in r²SCAN+rVV10 is typically 20 to 30% too narrow, by our tests."], "caution": "Some of these results are doubtful; see the notes after them.", "values": {"lines_allowed_by_symmetry": 189, "strongest_line_cm-1": 3006, "strongest_line_percent_of_area": 14, "strongest_line_efficiency_1e-9_per_cm_per_sr": 56, "total_efficiency_1e-9_per_cm_per_sr": 400, "lines": [{"frequency_cm-1": 46, "symmetry": "A", "area_percent_of_strongest": null, "kinetic_energy_and_motion": "Cl 47%, C 23%, O 17%"}, {"frequency_cm-1": 49, "symmetry": "A", "area_percent_of_strongest": null, "kinetic_energy_and_motion": "C 51%, O 20%, H 17%; turns C₄H₈O₂ groups"}, {"frequency_cm-1": 60, "symmetry": "B3", "area_percent_of_strongest": "<1", "kinetic_energy_and_motion": "C 42%, Cl 29%, H 16%; turns C₄H₈O₂ groups"}, {"frequency_cm-1": 62, "symmetry": "B1", "area_percent_of_strongest": "<1", "kinetic_energy_and_motion": "C 36%, Cl 32%, O 23%; shifts C₄H₈O₂ groups"}, {"frequency_cm-1": 63, "symmetry": "B2", "area_percent_of_strongest": "<1", "kinetic_energy_and_motion": "C 34%, Cl 32%, O 22%"}, {"frequency_cm-1": 71, "symmetry": "B1", "area_percent_of_strongest": "<1", "kinetic_energy_and_motion": "Cl 40%, O 28%, C 20%"}, {"frequency_cm-1": 78, "symmetry": "B2", "area_percent_of_strongest": "<1", "kinetic_energy_and_motion": "C 43%, O 31%; shifts C₄H₈O₂ groups"}, {"frequency_cm-1": 81, "symmetry": "A", "area_percent_of_strongest": "<1", "kinetic_energy_and_motion": "Cl 43%, C 31%"}, {"frequency_cm-1": 83, "symmetry": "B1", "area_percent_of_strongest": 1, "kinetic_energy_and_motion": "C 44%, O 37%; shifts C₄H₈O₂ groups"}, {"frequency_cm-1": 85, "symmetry": "B3", "area_percent_of_strongest": "<1", "kinetic_energy_and_motion": "Cl 62%, C 20%"}, {"frequency_cm-1": 89, "symmetry": "A", "area_percent_of_strongest": 1, "kinetic_energy_and_motion": "C 39%, O 31%, Cl 19%; shifts C₄H₈O₂ groups"}, {"frequency_cm-1": 94, "symmetry": "B3", "area_percent_of_strongest": "<1", "kinetic_energy_and_motion": "C 34%, O 33%, Cl 24%; shifts C₄H₈O₂ groups"}, {"frequency_cm-1": 96, "symmetry": "B1", "area_percent_of_strongest": "<1", "kinetic_energy_and_motion": "Cl 34%, C 30%, O 24%"}, {"frequency_cm-1": 96, "symmetry": "A", "area_percent_of_strongest": "<1", "kinetic_energy_and_motion": "C 44%, O 31%; shifts C₄H₈O₂ groups"}, {"frequency_cm-1": 99, "symmetry": "B2", "area_percent_of_strongest": "<1", "kinetic_energy_and_motion": "Cl 34%, C 31%, O 24%"}, {"frequency_cm-1": 102, "symmetry": "B2", "area_percent_of_strongest": "<1", "kinetic_energy_and_motion": "C 53%, H 20%, Cl 19%; turns C₄H₈O₂ groups"}, {"frequency_cm-1": 108, "symmetry": "A", "area_percent_of_strongest": 3, "kinetic_energy_and_motion": "C 48%, O 34%; shifts C₄H₈O₂ groups"}, {"frequency_cm-1": 114, "symmetry": "B3", "area_percent_of_strongest": 6, "kinetic_energy_and_motion": "C 45%, O 36%; shifts C₄H₈O₂ groups"}, {"frequency_cm-1": 114, "symmetry": "B1", "area_percent_of_strongest": 18, "kinetic_energy_and_motion": "C 62%, H 25%; turns C₄H₈O₂ groups"}, {"frequency_cm-1": 115, "symmetry": "A", "area_percent_of_strongest": 1, "kinetic_energy_and_motion": "Cl 42%, C 25%, O 17%"}, {"frequency_cm-1": 118, "symmetry": "B2", "area_percent_of_strongest": "<1", "kinetic_energy_and_motion": "Cl 39%, O 29%, C 24%"}, {"frequency_cm-1": 122, "symmetry": "B3", "area_percent_of_strongest": "<1", "kinetic_energy_and_motion": "C 35%, Cl 28%, O 21%; turns C₄H₈O₂ groups"}, {"frequency_cm-1": 129, "symmetry": "B1", "area_percent_of_strongest": "<1", "kinetic_energy_and_motion": "Cl 37%, C 35%, O 17%"}, {"frequency_cm-1": 135, "symmetry": "A", "area_percent_of_strongest": 13, "kinetic_energy_and_motion": "Cl 72%"}, {"frequency_cm-1": 140, "symmetry": "B2", "area_percent_of_strongest": 3, "kinetic_energy_and_motion": "C 41%, O 25%, Cl 20%; turns C₄H₈O₂ groups"}, {"frequency_cm-1": 143, "symmetry": "B3", "area_percent_of_strongest": "<1", "kinetic_energy_and_motion": "Cl 41%, C 32%, O 16%"}, {"frequency_cm-1": 148, "symmetry": "B3", "area_percent_of_strongest": "<1", "kinetic_energy_and_motion": "Cl 59%, C 19%"}, {"frequency_cm-1": 152, "symmetry": "B3", "area_percent_of_strongest": "<1", "kinetic_energy_and_motion": "C 42%, O 34%"}, {"frequency_cm-1": 155, "symmetry": "B2", "area_percent_of_strongest": 1, "kinetic_energy_and_motion": "C 30%, Cl 30%, O 28%"}, {"frequency_cm-1": 163, "symmetry": "B1", "area_percent_of_strongest": "<1", "kinetic_energy_and_motion": "C 33%, Cl 29%, O 27%; turns C₄H₈O₂ groups"}, {"frequency_cm-1": 170, "symmetry": "A", "area_percent_of_strongest": 4, "kinetic_energy_and_motion": "Cl 38%, C 29%, O 21%; turns C₄H₈O₂ groups"}, {"frequency_cm-1": 192, "symmetry": "B1", "area_percent_of_strongest": 2, "kinetic_energy_and_motion": "Cl 77%"}, {"frequency_cm-1": 197, "symmetry": "B2", "area_percent_of_strongest": "<1", "kinetic_energy_and_motion": "Cl 70%, C 16%"}, {"frequency_cm-1": 285, "symmetry": "B2", "area_percent_of_strongest": "<1", "kinetic_energy_and_motion": "O 34%, H 33%, C 26%; bends C₄H₈O₂ groups"}, {"frequency_cm-1": 293, "symmetry": "A", "area_percent_of_strongest": "<1", "kinetic_energy_and_motion": "O 36%, H 34%, C 27%; bends C₄H₈O₂ groups"}, {"frequency_cm-1": 296, "symmetry": "B2", "area_percent_of_strongest": "<1", "kinetic_energy_and_motion": "H 46%, C 38%; bends C₄H₈O₂ groups"}, {"frequency_cm-1": 297, "symmetry": "B3", "area_percent_of_strongest": "<1", "kinetic_energy_and_motion": "O 37%, H 25%, C 24%; bends C₄H₈O₂ groups"}, {"frequency_cm-1": 300, "symmetry": "A", "area_percent_of_strongest": "<1", "kinetic_energy_and_motion": "H 47%, C 39%; bends C₄H₈O₂ groups"}, {"frequency_cm-1": 302, "symmetry": "B1", "area_percent_of_strongest": "<1", "kinetic_energy_and_motion": "H 37%, O 31%, C 30%; bends C₄H₈O₂ groups"}, {"frequency_cm-1": 303, "symmetry": "B3", "area_percent_of_strongest": 1, "kinetic_energy_and_motion": "H 51%, C 41%; bends C₄H₈O₂ groups"}, {"frequency_cm-1": 304, "symmetry": "B1", "area_percent_of_strongest": "<1", "kinetic_energy_and_motion": "H 42%, C 34%, O 22%; bends C₄H₈O₂ groups"}, {"frequency_cm-1": 363, "symmetry": "A", "area_percent_of_strongest": 6, "kinetic_energy_and_motion": "Li 81%"}, {"frequency_cm-1": 363, "symmetry": "B3", "area_percent_of_strongest": "<1", "kinetic_energy_and_motion": "Li 65%, O 23%"}, {"frequency_cm-1": 370, "symmetry": "B2", "area_percent_of_strongest": "<1", "kinetic_energy_and_motion": "Li 65%, O 24%"}, {"frequency_cm-1": 371, "symmetry": "B1", "area_percent_of_strongest": "<1", "kinetic_energy_and_motion": "Li 77%"}, {"frequency_cm-1": 385, "symmetry": "B3", "area_percent_of_strongest": "<1", "kinetic_energy_and_motion": "Li 78%"}, {"frequency_cm-1": 385, "symmetry": "B2", "area_percent_of_strongest": "<1", "kinetic_energy_and_motion": "Li 77%"}, {"frequency_cm-1": 401, "symmetry": "B1", "area_percent_of_strongest": "<1", "kinetic_energy_and_motion": "Li 78%"}, {"frequency_cm-1": 403, "symmetry": "A", "area_percent_of_strongest": "<1", "kinetic_energy_and_motion": "Li 77%"}, {"frequency_cm-1": 418, "symmetry": "A", "area_percent_of_strongest": 2, "kinetic_energy_and_motion": "Li 84%"}, {"frequency_cm-1": 419, "symmetry": "B3", "area_percent_of_strongest": "<1", "kinetic_energy_and_motion": "Li 84%"}, {"frequency_cm-1": 437, "symmetry": "B2", "area_percent_of_strongest": "<1", "kinetic_energy_and_motion": "Li 85%"}, {"frequency_cm-1": 439, "symmetry": "B1", "area_percent_of_strongest": "<1", "kinetic_energy_and_motion": "Li 90%"}, {"frequency_cm-1": 455, "symmetry": "B3", "area_percent_of_strongest": "<1", "kinetic_energy_and_motion": "H 46%, O 29%, C 21%; bends C₄H₈O₂ groups"}, {"frequency_cm-1": 455, "symmetry": "B1", "area_percent_of_strongest": "<1", "kinetic_energy_and_motion": "H 45%, O 29%, C 20%; bends C₄H₈O₂ groups"}, {"frequency_cm-1": 459, "symmetry": "A", "area_percent_of_strongest": 3, "kinetic_energy_and_motion": "H 38%, O 36%, C 17%; bends C₄H₈O₂ groups"}, {"frequency_cm-1": 459, "symmetry": "B2", "area_percent_of_strongest": "<1", "kinetic_energy_and_motion": "H 42%, O 26%, C 20%; bends C₄H₈O₂ groups"}, {"frequency_cm-1": 481, "symmetry": "B1", "area_percent_of_strongest": "<1", "kinetic_energy_and_motion": "O 45%, C 28%, Li 18%; bends C₄H₈O₂ groups"}, {"frequency_cm-1": 485, "symmetry": "A", "area_percent_of_strongest": 2, "kinetic_energy_and_motion": "O 40%, C 30%, Li 17%; bends C₄H₈O₂ groups"}, {"frequency_cm-1": 494, "symmetry": "A", "area_percent_of_strongest": "<1", "kinetic_energy_and_motion": "C 59%, H 32%; bends C₄H₈O₂ groups"}, {"frequency_cm-1": 495, "symmetry": "B2", "area_percent_of_strongest": 8, "kinetic_energy_and_motion": "C 58%, H 32%; bends C₄H₈O₂ groups"}, {"frequency_cm-1": 495, "symmetry": "B3", "area_percent_of_strongest": "<1", "kinetic_energy_and_motion": "C 44%, H 23%, O 20%; bends C₄H₈O₂ groups"}, {"frequency_cm-1": 501, "symmetry": "B1", "area_percent_of_strongest": 2, "kinetic_energy_and_motion": "C 57%, H 32%; bends C₄H₈O₂ groups"}, {"frequency_cm-1": 502, "symmetry": "B3", "area_percent_of_strongest": "<1", "kinetic_energy_and_motion": "C 38%, O 27%, Li 19%; bends C₄H₈O₂ groups"}, {"frequency_cm-1": 507, "symmetry": "B2", "area_percent_of_strongest": 1, "kinetic_energy_and_motion": "O 35%, Li 33%, C 24%; bends C₄H₈O₂ groups"}, {"frequency_cm-1": 624, "symmetry": "A", "area_percent_of_strongest": "<1", "kinetic_energy_and_motion": "H 58%, O 22%, C 19%; bends C₄H₈O₂ groups"}, {"frequency_cm-1": 629, "symmetry": "B2", "area_percent_of_strongest": "<1", "kinetic_energy_and_motion": "H 57%, O 23%, C 19%; bends C₄H₈O₂ groups"}, {"frequency_cm-1": 631, "symmetry": "B3", "area_percent_of_strongest": "<1", "kinetic_energy_and_motion": "H 60%, O 20%, C 19%; bends C₄H₈O₂ groups"}, {"frequency_cm-1": 632, "symmetry": "B1", "area_percent_of_strongest": "<1", "kinetic_energy_and_motion": "H 58%, O 22%, C 18%; bends C₄H₈O₂ groups"}, {"frequency_cm-1": 841, "symmetry": "B2", "area_percent_of_strongest": "<1", "kinetic_energy_and_motion": "C 56%, O 25%, H 19%"}, {"frequency_cm-1": 842, "symmetry": "B3", "area_percent_of_strongest": "<1", "kinetic_energy_and_motion": "C 56%, O 25%, H 18%"}, {"frequency_cm-1": 845, "symmetry": "B1", "area_percent_of_strongest": 2, "kinetic_energy_and_motion": "C 56%, O 24%, H 19%"}, {"frequency_cm-1": 845, "symmetry": "A", "area_percent_of_strongest": 48, "kinetic_energy_and_motion": "C 56%, O 25%, H 19%"}, {"frequency_cm-1": 859, "symmetry": "B1", "area_percent_of_strongest": 1, "kinetic_energy_and_motion": "H 55%, C 32%; bends C₄H₈O₂ groups"}, {"frequency_cm-1": 860, "symmetry": "B2", "area_percent_of_strongest": 4, "kinetic_energy_and_motion": "H 54%, C 32%; bends C₄H₈O₂ groups"}, {"frequency_cm-1": 862, "symmetry": "B3", "area_percent_of_strongest": "<1", "kinetic_energy_and_motion": "H 54%, C 32%; bends C₄H₈O₂ groups"}, {"frequency_cm-1": 864, "symmetry": "A", "area_percent_of_strongest": "<1", "kinetic_energy_and_motion": "H 51%, C 32%, O 17%; bends C₄H₈O₂ groups"}, {"frequency_cm-1": 879, "symmetry": "B1", "area_percent_of_strongest": "<1", "kinetic_energy_and_motion": "C 40%, O 38%, H 23%; stretches C–O symmetrically"}, {"frequency_cm-1": 879, "symmetry": "A", "area_percent_of_strongest": "<1", "kinetic_energy_and_motion": "C 39%, O 36%, H 25%; stretches C–O symmetrically"}, {"frequency_cm-1": 887, "symmetry": "B2", "area_percent_of_strongest": "<1", "kinetic_energy_and_motion": "O 39%, C 39%, H 23%; stretches C–O symmetrically"}, {"frequency_cm-1": 893, "symmetry": "B3", "area_percent_of_strongest": "<1", "kinetic_energy_and_motion": "C 38%, O 38%, H 24%; stretches C–O symmetrically"}, {"frequency_cm-1": 896, "symmetry": "A", "area_percent_of_strongest": "<1", "kinetic_energy_and_motion": "C 46%, H 36%, O 19%"}, {"frequency_cm-1": 900, "symmetry": "B3", "area_percent_of_strongest": "<1", "kinetic_energy_and_motion": "C 46%, H 34%, O 20%"}, {"frequency_cm-1": 904, "symmetry": "B1", "area_percent_of_strongest": "<1", "kinetic_energy_and_motion": "C 46%, H 35%, O 20%"}, {"frequency_cm-1": 907, "symmetry": "B2", "area_percent_of_strongest": "<1", "kinetic_energy_and_motion": "C 47%, H 34%, O 19%"}, {"frequency_cm-1": 1022, "symmetry": "B2", "area_percent_of_strongest": 2, "kinetic_energy_and_motion": "C 55%, H 38%"}, {"frequency_cm-1": 1026, "symmetry": "B1", "area_percent_of_strongest": 3, "kinetic_energy_and_motion": "C 55%, H 38%"}, {"frequency_cm-1": 1026, "symmetry": "B3", "area_percent_of_strongest": 5, "kinetic_energy_and_motion": "C 55%, H 38%"}, {"frequency_cm-1": 1027, "symmetry": "A", "area_percent_of_strongest": 10, "kinetic_energy_and_motion": "C 55%, H 38%"}, {"frequency_cm-1": 1059, "symmetry": "A", "area_percent_of_strongest": "<1", "kinetic_energy_and_motion": "C 51%, H 40%; bends C₄H₈O₂ groups"}, {"frequency_cm-1": 1061, "symmetry": "B3", "area_percent_of_strongest": "<1", "kinetic_energy_and_motion": "C 52%, H 40%; bends C₄H₈O₂ groups"}, {"frequency_cm-1": 1062, "symmetry": "B1", "area_percent_of_strongest": "<1", "kinetic_energy_and_motion": "C 52%, H 40%; bends C₄H₈O₂ groups"}, {"frequency_cm-1": 1065, "symmetry": "B2", "area_percent_of_strongest": "<1", "kinetic_energy_and_motion": "C 52%, H 40%; bends C₄H₈O₂ groups"}, {"frequency_cm-1": 1074, "symmetry": "B3", "area_percent_of_strongest": "<1", "kinetic_energy_and_motion": "C 53%, O 30%, H 17%; stretches C–O antisymmetrically"}, {"frequency_cm-1": 1077, "symmetry": "B1", "area_percent_of_strongest": "<1", "kinetic_energy_and_motion": "C 52%, O 28%, H 21%; stretches C–O antisymmetrically"}, {"frequency_cm-1": 1080, "symmetry": "A", "area_percent_of_strongest": 2, "kinetic_energy_and_motion": "C 52%, O 35%; stretches C–O antisymmetrically"}, {"frequency_cm-1": 1080, "symmetry": "B2", "area_percent_of_strongest": 4, "kinetic_energy_and_motion": "C 52%, O 37%; stretches C–O antisymmetrically"}, {"frequency_cm-1": 1084, "symmetry": "B1", "area_percent_of_strongest": "<1", "kinetic_energy_and_motion": "C 51%, O 30%, H 19%; stretches C–O antisymmetrically"}, {"frequency_cm-1": 1086, "symmetry": "B3", "area_percent_of_strongest": "<1", "kinetic_energy_and_motion": "C 51%, O 29%, H 20%; stretches C–O antisymmetrically"}, {"frequency_cm-1": 1095, "symmetry": "A", "area_percent_of_strongest": "<1", "kinetic_energy_and_motion": "C 53%, O 28%, H 19%; stretches C–O antisymmetrically"}, {"frequency_cm-1": 1097, "symmetry": "B2", "area_percent_of_strongest": "<1", "kinetic_energy_and_motion": "C 51%, O 25%, H 24%; stretches C–O antisymmetrically"}, {"frequency_cm-1": 1111, "symmetry": "B2", "area_percent_of_strongest": "<1", "kinetic_energy_and_motion": "C 52%, H 38%; bends C₄H₈O₂ groups"}, {"frequency_cm-1": 1112, "symmetry": "B1", "area_percent_of_strongest": "<1", "kinetic_energy_and_motion": "C 54%, H 32%; bends C₄H₈O₂ groups"}, {"frequency_cm-1": 1112, "symmetry": "A", "area_percent_of_strongest": "<1", "kinetic_energy_and_motion": "C 50%, H 44%; bends C₄H₈O₂ groups"}, {"frequency_cm-1": 1113, "symmetry": "B3", "area_percent_of_strongest": "<1", "kinetic_energy_and_motion": "C 52%, H 36%; bends C₄H₈O₂ groups"}, {"frequency_cm-1": 1142, "symmetry": "B3", "area_percent_of_strongest": "<1", "kinetic_energy_and_motion": "C 51%, H 41%; bends C₄H₈O₂ groups"}, {"frequency_cm-1": 1146, "symmetry": "A", "area_percent_of_strongest": 5, "kinetic_energy_and_motion": "C 50%, H 42%; bends C₄H₈O₂ groups"}, {"frequency_cm-1": 1150, "symmetry": "B1", "area_percent_of_strongest": "<1", "kinetic_energy_and_motion": "C 50%, H 41%; bends C₄H₈O₂ groups"}, {"frequency_cm-1": 1152, "symmetry": "B2", "area_percent_of_strongest": "<1", "kinetic_energy_and_motion": "C 49%, H 42%; bends C₄H₈O₂ groups"}, {"frequency_cm-1": 1239, "symmetry": "B2", "area_percent_of_strongest": "<1", "kinetic_energy_and_motion": "H 94%; bends C₄H₈O₂ groups"}, {"frequency_cm-1": 1241, "symmetry": "A", "area_percent_of_strongest": 1, "kinetic_energy_and_motion": "H 94%; bends C₄H₈O₂ groups"}, {"frequency_cm-1": 1242, "symmetry": "B3", "area_percent_of_strongest": 2, "kinetic_energy_and_motion": "H 94%; bends C₄H₈O₂ groups"}, {"frequency_cm-1": 1243, "symmetry": "B1", "area_percent_of_strongest": 8, "kinetic_energy_and_motion": "H 94%; bends C₄H₈O₂ groups"}, {"frequency_cm-1": 1279, "symmetry": "B1", "area_percent_of_strongest": 1, "kinetic_energy_and_motion": "H 87%; bends C₄H₈O₂ groups"}, {"frequency_cm-1": 1281, "symmetry": "B2", "area_percent_of_strongest": "<1", "kinetic_energy_and_motion": "H 87%; bends C₄H₈O₂ groups"}, {"frequency_cm-1": 1283, "symmetry": "A", "area_percent_of_strongest": "<1", "kinetic_energy_and_motion": "H 86%; bends C₄H₈O₂ groups"}, {"frequency_cm-1": 1286, "symmetry": "B3", "area_percent_of_strongest": "<1", "kinetic_energy_and_motion": "H 86%; bends C₄H₈O₂ groups"}, {"frequency_cm-1": 1318, "symmetry": "B1", "area_percent_of_strongest": 1, "kinetic_energy_and_motion": "H 81%; bends C₄H₈O₂ groups"}, {"frequency_cm-1": 1318, "symmetry": "B3", "area_percent_of_strongest": 4, "kinetic_energy_and_motion": "H 81%; bends C₄H₈O₂ groups"}, {"frequency_cm-1": 1319, "symmetry": "B2", "area_percent_of_strongest": 2, "kinetic_energy_and_motion": "H 79%; bends C₄H₈O₂ groups"}, {"frequency_cm-1": 1320, "symmetry": "A", "area_percent_of_strongest": 1, "kinetic_energy_and_motion": "H 80%; bends C₄H₈O₂ groups"}, {"frequency_cm-1": 1337, "symmetry": "A", "area_percent_of_strongest": 8, "kinetic_energy_and_motion": "H 86%; bends C₄H₈O₂ groups"}, {"frequency_cm-1": 1339, "symmetry": "B2", "area_percent_of_strongest": 8, "kinetic_energy_and_motion": "H 86%; bends C₄H₈O₂ groups"}, {"frequency_cm-1": 1340, "symmetry": "B3", "area_percent_of_strongest": 11, "kinetic_energy_and_motion": "H 84%; bends C₄H₈O₂ groups"}, {"frequency_cm-1": 1342, "symmetry": "B1", "area_percent_of_strongest": 3, "kinetic_energy_and_motion": "H 84%; bends C₄H₈O₂ groups"}, {"frequency_cm-1": 1356, "symmetry": "B3", "area_percent_of_strongest": 2, "kinetic_energy_and_motion": "H 82%; bends C₄H₈O₂ groups"}, {"frequency_cm-1": 1359, "symmetry": "A", "area_percent_of_strongest": 2, "kinetic_energy_and_motion": "H 83%; bends C₄H₈O₂ groups"}, {"frequency_cm-1": 1360, "symmetry": "B2", "area_percent_of_strongest": "<1", "kinetic_energy_and_motion": "H 83%; bends C₄H₈O₂ groups"}, {"frequency_cm-1": 1363, "symmetry": "B1", "area_percent_of_strongest": "<1", "kinetic_energy_and_motion": "H 83%; bends C₄H₈O₂ groups"}, {"frequency_cm-1": 1383, "symmetry": "A", "area_percent_of_strongest": "<1", "kinetic_energy_and_motion": "H 76%, C 23%; bends C₄H₈O₂ groups"}, {"frequency_cm-1": 1387, "symmetry": "B3", "area_percent_of_strongest": "<1", "kinetic_energy_and_motion": "H 76%, C 22%; bends C₄H₈O₂ groups"}, {"frequency_cm-1": 1391, "symmetry": "B2", "area_percent_of_strongest": "<1", "kinetic_energy_and_motion": "H 76%, C 22%; bends C₄H₈O₂ groups"}, {"frequency_cm-1": 1391, "symmetry": "B1", "area_percent_of_strongest": "<1", "kinetic_energy_and_motion": "H 77%, C 21%; bends C₄H₈O₂ groups"}, {"frequency_cm-1": 1401, "symmetry": "B1", "area_percent_of_strongest": "<1", "kinetic_energy_and_motion": "H 77%, C 22%; bends C₄H₈O₂ groups"}, {"frequency_cm-1": 1404, "symmetry": "B3", "area_percent_of_strongest": "<1", "kinetic_energy_and_motion": "H 75%, C 24%; bends C₄H₈O₂ groups"}, {"frequency_cm-1": 1405, "symmetry": "A", "area_percent_of_strongest": "<1", "kinetic_energy_and_motion": "H 77%, C 23%; bends C₄H₈O₂ groups"}, {"frequency_cm-1": 1405, "symmetry": "B2", "area_percent_of_strongest": "<1", "kinetic_energy_and_motion": "H 76%, C 23%; bends C₄H₈O₂ groups"}, {"frequency_cm-1": 1411, "symmetry": "B2", "area_percent_of_strongest": "<1", "kinetic_energy_and_motion": "H 69%, C 30%; bends C₄H₈O₂ groups"}, {"frequency_cm-1": 1416, "symmetry": "A", "area_percent_of_strongest": "<1", "kinetic_energy_and_motion": "H 69%, C 30%; bends C₄H₈O₂ groups"}, {"frequency_cm-1": 1416, "symmetry": "B1", "area_percent_of_strongest": "<1", "kinetic_energy_and_motion": "H 70%, C 29%; bends C₄H₈O₂ groups"}, {"frequency_cm-1": 1420, "symmetry": "B3", "area_percent_of_strongest": 4, "kinetic_energy_and_motion": "H 72%, C 27%; bends C₄H₈O₂ groups"}, {"frequency_cm-1": 1459, "symmetry": "B3", "area_percent_of_strongest": "<1", "kinetic_energy_and_motion": "H 92%; bends C₄H₈O₂ groups"}, {"frequency_cm-1": 1461, "symmetry": "A", "area_percent_of_strongest": 2, "kinetic_energy_and_motion": "H 92%; bends C₄H₈O₂ groups"}, {"frequency_cm-1": 1461, "symmetry": "B1", "area_percent_of_strongest": 3, "kinetic_energy_and_motion": "H 92%; bends C₄H₈O₂ groups"}, {"frequency_cm-1": 1462, "symmetry": "B2", "area_percent_of_strongest": 4, "kinetic_energy_and_motion": "H 92%; bends C₄H₈O₂ groups"}, {"frequency_cm-1": 1466, "symmetry": "B3", "area_percent_of_strongest": "<1", "kinetic_energy_and_motion": "H 93%; bends C₄H₈O₂ groups"}, {"frequency_cm-1": 1467, "symmetry": "A", "area_percent_of_strongest": "<1", "kinetic_energy_and_motion": "H 93%; bends C₄H₈O₂ groups"}, {"frequency_cm-1": 1470, "symmetry": "B1", "area_percent_of_strongest": 3, "kinetic_energy_and_motion": "H 92%; bends C₄H₈O₂ groups"}, {"frequency_cm-1": 1473, "symmetry": "B3", "area_percent_of_strongest": 1, "kinetic_energy_and_motion": "H 92%; bends C₄H₈O₂ groups"}, {"frequency_cm-1": 1474, "symmetry": "B2", "area_percent_of_strongest": 1, "kinetic_energy_and_motion": "H 93%; bends C₄H₈O₂ groups"}, {"frequency_cm-1": 1475, "symmetry": "B1", "area_percent_of_strongest": 10, "kinetic_energy_and_motion": "H 93%; bends C₄H₈O₂ groups"}, {"frequency_cm-1": 1478, "symmetry": "B2", "area_percent_of_strongest": 2, "kinetic_energy_and_motion": "H 92%; bends C₄H₈O₂ groups"}, {"frequency_cm-1": 1480, "symmetry": "A", "area_percent_of_strongest": "<1", "kinetic_energy_and_motion": "H 92%; bends C₄H₈O₂ groups"}, {"frequency_cm-1": 1482, "symmetry": "B1", "area_percent_of_strongest": 3, "kinetic_energy_and_motion": "H 92%; bends C₄H₈O₂ groups"}, {"frequency_cm-1": 1483, "symmetry": "B2", "area_percent_of_strongest": 1, "kinetic_energy_and_motion": "H 91%; bends C₄H₈O₂ groups"}, {"frequency_cm-1": 1489, "symmetry": "A", "area_percent_of_strongest": "<1", "kinetic_energy_and_motion": "H 91%; bends C₄H₈O₂ groups"}, {"frequency_cm-1": 1489, "symmetry": "B3", "area_percent_of_strongest": 2, "kinetic_energy_and_motion": "H 91%; bends C₄H₈O₂ groups"}, {"frequency_cm-1": 2992, "symmetry": "B3", "area_percent_of_strongest": "<1", "kinetic_energy_and_motion": "H 94%; stretches C–H"}, {"frequency_cm-1": 2992, "symmetry": "B1", "area_percent_of_strongest": 6, "kinetic_energy_and_motion": "H 94%; stretches C–H"}, {"frequency_cm-1": 2997, "symmetry": "A", "area_percent_of_strongest": 55, "kinetic_energy_and_motion": "H 94%; stretches C–H"}, {"frequency_cm-1": 2997, "symmetry": "B2", "area_percent_of_strongest": 2, "kinetic_energy_and_motion": "H 94%; stretches C–H"}, {"frequency_cm-1": 3000, "symmetry": "B3", "area_percent_of_strongest": "<1", "kinetic_energy_and_motion": "H 94%; stretches C–H"}, {"frequency_cm-1": 3001, "symmetry": "B1", "area_percent_of_strongest": 4, "kinetic_energy_and_motion": "H 94%; stretches C–H"}, {"frequency_cm-1": 3001, "symmetry": "A", "area_percent_of_strongest": 95, "kinetic_energy_and_motion": "H 94%; stretches C–H"}, {"frequency_cm-1": 3002, "symmetry": "B2", "area_percent_of_strongest": "<1", "kinetic_energy_and_motion": "H 94%; stretches C–H"}, {"frequency_cm-1": 3006, "symmetry": "B2", "area_percent_of_strongest": 1, "kinetic_energy_and_motion": "H 94%; stretches C–H"}, {"frequency_cm-1": 3006, "symmetry": "A", "area_percent_of_strongest": 100, "kinetic_energy_and_motion": "H 94%; stretches C–H"}, {"frequency_cm-1": 3010, "symmetry": "B3", "area_percent_of_strongest": "<1", "kinetic_energy_and_motion": "H 95%; stretches C–H symmetrically"}, {"frequency_cm-1": 3011, "symmetry": "B1", "area_percent_of_strongest": "<1", "kinetic_energy_and_motion": "H 95%; stretches C–H symmetrically"}, {"frequency_cm-1": 3012, "symmetry": "A", "area_percent_of_strongest": 5, "kinetic_energy_and_motion": "H 94%; stretches C–H"}, {"frequency_cm-1": 3012, "symmetry": "B2", "area_percent_of_strongest": 3, "kinetic_energy_and_motion": "H 94%; stretches C–H symmetrically"}, {"frequency_cm-1": 3016, "symmetry": "B1", "area_percent_of_strongest": "<1", "kinetic_energy_and_motion": "H 94%; stretches C–H symmetrically"}, {"frequency_cm-1": 3017, "symmetry": "B3", "area_percent_of_strongest": 2, "kinetic_energy_and_motion": "H 94%; stretches C–H symmetrically"}, {"frequency_cm-1": 3081, "symmetry": "A", "area_percent_of_strongest": 27, "kinetic_energy_and_motion": "H 91%; stretches C–H antisymmetrically"}, {"frequency_cm-1": 3081, "symmetry": "B2", "area_percent_of_strongest": 10, "kinetic_energy_and_motion": "H 91%; stretches C–H antisymmetrically"}, {"frequency_cm-1": 3082, "symmetry": "B3", "area_percent_of_strongest": 6, "kinetic_energy_and_motion": "H 91%; stretches C–H antisymmetrically"}, {"frequency_cm-1": 3082, "symmetry": "B1", "area_percent_of_strongest": 6, "kinetic_energy_and_motion": "H 91%; stretches C–H antisymmetrically"}, {"frequency_cm-1": 3095, "symmetry": "B2", "area_percent_of_strongest": 10, "kinetic_energy_and_motion": "H 91%; stretches C–H antisymmetrically"}, {"frequency_cm-1": 3095, "symmetry": "A", "area_percent_of_strongest": 40, "kinetic_energy_and_motion": "H 91%; stretches C–H antisymmetrically"}, {"frequency_cm-1": 3095, "symmetry": "B3", "area_percent_of_strongest": "<1", "kinetic_energy_and_motion": "H 91%; stretches C–H antisymmetrically"}, {"frequency_cm-1": 3095, "symmetry": "B1", "area_percent_of_strongest": "<1", "kinetic_energy_and_motion": "H 91%; stretches C–H antisymmetrically"}, {"frequency_cm-1": 3097, "symmetry": "A", "area_percent_of_strongest": 12, "kinetic_energy_and_motion": "H 91%; stretches C–H antisymmetrically"}, {"frequency_cm-1": 3097, "symmetry": "B2", "area_percent_of_strongest": 4, "kinetic_energy_and_motion": "H 91%; stretches C–H antisymmetrically"}, {"frequency_cm-1": 3097, "symmetry": "B1", "area_percent_of_strongest": "<1", "kinetic_energy_and_motion": "H 91%; stretches C–H antisymmetrically"}, {"frequency_cm-1": 3097, "symmetry": "B3", "area_percent_of_strongest": "<1", "kinetic_energy_and_motion": "H 91%; stretches C–H antisymmetrically"}, {"frequency_cm-1": 3116, "symmetry": "A", "area_percent_of_strongest": 22, "kinetic_energy_and_motion": "H 91%; stretches C–H"}, {"frequency_cm-1": 3116, "symmetry": "B3", "area_percent_of_strongest": 4, "kinetic_energy_and_motion": "H 91%; stretches C–H"}, {"frequency_cm-1": 3117, "symmetry": "B2", "area_percent_of_strongest": 12, "kinetic_energy_and_motion": "H 91%; stretches C–H"}, {"frequency_cm-1": 3117, "symmetry": "B1", "area_percent_of_strongest": 10, "kinetic_energy_and_motion": "H 91%; stretches C–H"}], "optical_modes_by_where_symmetry_allows_them": {"Raman": "48A", "Raman and infrared": "47B1 + 47B2 + 47B3"}, "mean_electronic_permittivity": 2.39}, "structure": {"cell": {"a": 7.114, "b": 7.437, "c": 11.359}, "sites": [["Li", "4a", 0.1393, 0.1226, 0.0366], ["H", "4a", -0.0037, 0.0333, 0.4706], ["H", "4a", 0.0391, 0.3333, 0.6042], ["H", "4a", 0.033, 0.8536, 0.6781], ["H", "4a", 0.0441, 0.2429, 0.4002], ["H", "4a", 0.0775, 0.5253, 0.2468], ["H", "4a", 0.0791, 0.0583, 0.7555], ["H", "4a", 0.0978, 0.8663, 0.2964], ["H", "4a", 0.1465, 0.6819, 0.8555], ["C", "4a", 0.0647, 0.0097, 0.2878], ["C", "4a", 0.0844, 0.1008, 0.4059], ["C", "4a", 0.1043, 0.8233, 0.8623], ["C", "4a", 0.1209, 0.9172, 0.7451], ["O", "4a", 0.1894, 0.0897, 0.2033], ["O", "4a", 0.2245, 0.9092, 0.9466], ["Cl", "4a", 0.1827, 0.6298, 0.4813]], "relaxed_in": "r²SCAN+rVV10", "starting_structure": "a measured one from the Crystallography Open Database"}, "ground_state": {"method": "r²SCAN+rVV10", "program": "dft", "energy_above_hull_meV_per_atom": 194, "magnetic_order": "none"}, "notes_on_the_results": {"notes": ["Its lines under 50 cm⁻¹ aren't counted among the strongest, in the shares or in the efficiencies. They lie close to the laser's own line, and their areas go nearly as the inverse square of an unsure frequency. As calculated, and in percent of the strongest line above 50 cm⁻¹, those areas are 6 at 46 and 7 at 49 cm⁻¹.", "The line at 3001 cm⁻¹ is 95% as strong as the strongest, so a small error could make them change places.", "In the vibration at 3006 cm⁻¹, with the largest move of an atom taken as 0.1 Å, the first-order changes of length include −0.03 to +0.11 Å for C–H (1.09 to 1.10 Å long).", "For the three strongest lines above 50 cm⁻¹, the sites with at least 15% of the kinetic energy are: H8 (61%) in the A line at 3006 cm⁻¹; H4 (53%) in the A line at 3001 cm⁻¹; H6 (66%) in the A line at 2997 cm⁻¹. An element's sites are numbered in the structure's order."]}, "run_times": {"this_property": ["r²SCAN+rVV10 finite-difference Γ-point phonons with their ground state (64 atoms, 18 k-points): 14 min on 16 vCPUs (Intel Xeon).", "r²SCAN DFPT permittivity and Born charges with their ground state (64 atoms, 18 k-points, further k-points of its own for the field's response): 13 s on 16 vCPUs (AMD EPYC).", "r²SCAN DFPT Raman tensors and χ⁽²⁾ with their ground state (64 atoms, 18 k-points, further k-points of its own for the field's response): 2.1 min on 16 vCPUs (Intel Xeon).", "Together these used 4.4 vCPU-hours."]}}